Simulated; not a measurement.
{"material": "amorphous LaAlO₃", "defect": "Sn in place of Al", "method": "These results are calculated by density functional theory, in the hybrid HSE06 unless a key names another functional. The film is modelled by 6 periodic cells, with no surface, which were chosen from 8 for a low energy and a wide gap. First the learned potential PET-MAD-S 1.6 quenched them from the melt at about 60 K/ps, with springs to keep hot anions from pairing. r²SCAN then aged each by keeping whichever of over 100 local disturbances lowered it, and r²SCAN+rVV10 relaxed it to zero stress. Plain r²SCAN then relaxed its atoms once more. Each site is a random Al atom of a cell. The film only relaxes about the defect, and isn't melted or annealed with it, so an impurity that was there during growth may be bonded otherwise. Our plane-wave PAW DFT code relaxed each charge at fixed volume and spin, first in r²SCAN (500 eV) from distorted starts and from the neighbouring charges' structures, and then in HSE06 (450 eV) from the best of those, at the k-point (¼, ¼, ¼), with Γ too for the band edges. Spin–orbit coupling and zero-point motion are left out. Charged cells have Kumagai and Oba's correction, and vertical levels that of Gake et al., both in our own code, with the film's dielectric constants from perturbation theory in r²SCAN, at Γ in one to three of its cells.", "known_error": "In our tests, mostly on vacancies, H and main-group guests in oxides and nitrides, a site's thermodynamic level in HSE06 moved by 0.05 eV in VASP at the same structures (root mean square), by 0.2 in a cell four times as large, and by 0.2 with 60% more starts, which moved a mean of six sites by 0.1. Most hardly moved, and a few by 1 eV or more. Those starts moved HSE06's vertical levels by 0.4 eV, and formation energies in both HSE06 and r²SCAN by 0.2, apart from two sites in Si₃N₄. Where we compared them, HSE06's gaps of such cells lay from about 1.5 eV under measured ones (SiO₂ and AlN) to about 1 over (Nb₂O₅), so whether a level near an edge is in a real film's gap isn't settled.", "check_against_measurements": "In HSE06, eleven vertical levels in amorphous oxides were 0.9 eV from measured absorption, photoemission and detrapping energies (root mean square), which misses our bar of 0.6, though an absorption also has the attraction that these leave out. The error in a change was 1.2 eV, against 2.1 for predicting none. HSE06's thermodynamic levels in two silicate glasses failed against redox potentials in melts: under 80% of pairs were in order, and changes were worse than predicting none. A melt compensates each charge and these cells don't, and the errors follow the defect's charge, by about 1 eV for each unit.", "definitions": "A level is the Fermi level at which two relaxed charges are equal in energy, whatever barrier lies between them. A vertical level keeps the atoms of its first charge, and has no attraction between electron and hole. Each method's edges are its own highest filled and lowest empty levels of the same cell with nothing added. They can be tail states, and they and the film's own traps can lie on the miscoordinated atoms that a fast quench leaves. U is the level at which a charge gains an electron less that at which it loses one. It is given only at sites where every carrier is on or beside the defect, and the spin on the Sn changes in both steps with no bond between anions made or broken, so its mean needn't be the difference of the mean levels. A carrier counts as spread if under about half of it lies in a sphere of 15 atoms' volume. So small a cell can't hold a shallow, hydrogen-like state. A state with no unpaired electron is spin-restricted. Each method has its own state of each charge, which is the lowest that it found, except that one with a spread carrier has to be 0.7 eV lower to count, and one with a carrier trapped elsewhere 0.5 eV. Charges that weren't tried can be lower, as the film itself can trap further carriers. A bond is any contact within 0.45 Å of the covalent radii's sum that no third atom bridges at over 80°. Formation energies have the Fermi level at the method's own valence edge, and exchange atoms with grey Sn and fcc Al. They leave out what the glass itself gained, where undoing the defect shows a gain. If the Sn held all the change, its formal valence would be the charge plus 3. An atom's spin or share is that in its Voronoi cell.", "charges_tried": ["+1", "0", "−1"], "site": "2 of 6", "place_angstrom": [1.24, 2.41, 1.08], "bonds_of_the_Al_that_was_there_in_r2scan": "O at 1.71, O at 1.78, O at 1.79, O at 1.85 Å", "the_host_cells_atoms_by_number_of_bonds_in_r2scan": {"Al": {"4": 21}, "La": {"6": 4, "7": 9, "8": 5, "9": 3}, "O": {"3": 17, "4": 43, "5": 3}}, "structure_before_relaxing_made_from_the_r2scan_host": {"lattice_angstrom": [[11.411, -0.065, 0.473], [-0.072, 11.292, -0.058], [0.481, -0.054, 11.593]], "positions_angstrom": {"Al1": [11.92, 5.52, 1.99], "Al2": [7.65, 8.76, 8.84], "Al3": [3.62, 9.73, 10.02], "Al4": [2.26, 4.85, 5.57], "Al5": [9.8, 1.09, 1.59], "Al6": [4.79, 3.87, 7.69], "Al7": [2.15, 7.43, 3.64], "Al8": [1.24, 0.4, 2.74], "Al9": [10.94, 6.61, 10.83], "Al10": [7.54, 11.59, 9.66], "Al11": [5.51, 10.56, 7.52], "Al12": [8.91, 5.59, 6.35], "Al13": [5.72, 2.47, 2.83], "Al14": [5.04, 7.95, 3.65], "Al15": [11.21, 4.38, 7.81], "Al16": [11.03, 9.11, 3.89], "Al17": [5.98, 10.92, 4.45], "Al18": [9.51, 6.64, 3.52], "Al19": [9.07, 0.08, 4.43], "Al20": [2.03, 7.95, 8.75], "La21": [8.03, 2.12, 7.08], "La22": [11.22, 7.58, 7.05], "La23": [10.89, 3.4, 4.6], "La24": [10.33, 2.48, 10.2], "La25": [11.61, 0.79, 6.89], "La26": [2.59, 9.81, 5.88], "La27": [4.68, 11.22, 0.88], "La28": [6.4, 4.93, 4.74], "La29": [2.49, 4.85, 9.91], "La30": [4.94, 7.1, 7.62], "La31": [2.52, 1.21, 9.29], "La32": [8.25, 9.52, 1.08], "La33": [7.91, 5.55, 9.33], "La34": [8.18, 4.66, 1.39], "La35": [7.71, 8.44, 5.52], "La36": [4.89, 7.22, 0.02], "La37": [5.85, 3.12, 10.69], "La38": [0.9, 8.65, 0.45], "La39": [3.65, 1.87, 5.25], "La40": [10.57, 10.08, 9.61], "La41": [3.56, 4.71, 2.23], "O42": [9.11, 0.75, 8.87], "O43": [8.82, 0.12, 2.7], "O44": [9.65, 6.81, 5.29], "O45": [10.56, 2.89, 7.22], "O46": [4.68, 3.48, 3.88], "O47": [9.83, 9.89, 4.88], "O48": [9.22, 5.48, -0.69], "O49": [0.68, 5.33, 6.11], "O50": [7.92, 3.22, 9.22], "O51": [4.08, 0.08, 10.56], "O52": [10.43, 5.29, 2.9], "O53": [11.34, 1.49, 2.53], "O54": [7.36, 6.26, 6.75], "O55": [5.52, 7.23, 5.2], "O56": [8.68, 4.12, 5.49], "O57": [3.75, 9.01, 11.64], "O58": [9.81, 11.26, 0.18], "O59": [1.78, 3.25, 4.93], "O60": [10.53, 8.25, 11.41], "O61": [6.6, 7.56, 9.55], "O62": [9.93, 1.41, 5.13], "O63": [9.84, 5.5, 7.81], "O64": [6.07, 9.25, 0.84], "O65": [1.69, 0.32, 4.42], "O66": [11.75, 6.11, 0.35], "O67": [5.41, 0.83, 3.42], "O68": [0.8, 8.3, 4.4], "O69": [10.1, 8.11, 2.78], "O70": [1.58, 6.9, 2.04], "O71": [3.97, 3.02, 9.0], "O72": [4.21, 9.69, 8.34], "O73": [3.37, 7.13, 9.54], "O74": [4.88, 10.88, 5.86], "O75": [2.4, 1.2, 1.7], "O76": [0.5, 7.11, 8.93], "O77": [2.4, 7.83, 7.04], "O78": [4.92, 2.62, 1.3], "O79": [9.18, 8.35, 8.1], "O80": [8.06, 9.93, 10.06], "O81": [2.54, 0.83, 6.97], "O82": [7.84, 6.34, 3.25], "O83": [6.92, 0.94, 11.19], "O84": [3.41, 8.65, 3.8], "O85": [6.45, 0.52, 8.38], "O86": [5.79, 3.03, 6.52], "O87": [11.96, 4.01, 9.31], "O88": [1.6, 2.62, 10.98], "O89": [6.64, 9.19, 7.42], "O90": [9.86, 2.6, 12.53], "O91": [7.56, -0.02, 5.32], "O92": [5.54, 5.1, 8.67], "O93": [6.94, 5.09, 11.51], "O94": [2.67, 5.9, 4.26], "O95": [6.22, 9.33, 3.75], "O96": [4.9, 6.7, 2.41], "O97": [0.39, 9.89, 7.0], "O98": [1.85, 9.47, 9.71], "O99": [3.58, 5.05, -0.03], "O100": [11.72, 0.84, 9.28], "O101": [1.25, 4.02, 1.84], "O102": [11.96, 10.05, 2.72], "O103": [3.56, 4.73, 6.75], "O104": [7.18, 3.36, 3.02], "Sn105": [1.24, 2.41, 1.08]}}, "gap_in_hse06_ev": 5.29, "gap_in_r2scan_ev": 4.23, "levels": [{"charges": "+1/0", "above_valence_edge_in_hse06_ev": 3.22, "below_conduction_edge_in_hse06_ev": 2.07, "above_valence_edge_in_r2scan_ev": 2.39}, {"charges": "0/−1", "above_valence_edge_in_hse06_ev": 2.4, "below_conduction_edge_in_hse06_ev": 2.89, "above_valence_edge_in_r2scan_ev": 1.69}, {"charges": "+1/−1", "above_valence_edge_in_hse06_ev": 2.81, "below_conduction_edge_in_hse06_ev": 2.48, "above_valence_edge_in_r2scan_ev": 2.04}], "vertical_levels": [{"from_charge": "+1", "to_charge": "0", "above_valence_edge_in_hse06_ev": 4.97, "below_conduction_edge_in_hse06_ev": 0.33}, {"from_charge": "0", "to_charge": "+1", "above_valence_edge_in_hse06_ev": 1.23, "below_conduction_edge_in_hse06_ev": 4.07}, {"from_charge": "0", "to_charge": "−1", "above_valence_edge_in_hse06_ev": 4.08, "below_conduction_edge_in_hse06_ev": 1.22}, {"from_charge": "−1", "to_charge": "0", "above_valence_edge_in_hse06_ev": 0.93, "below_conduction_edge_in_hse06_ev": 4.37}], "u_by_charge_in_hse06_ev": {"0": -0.82}, "states_in_hse06": [{"charge": "+1", "unpaired_electrons": 0, "lowest_of_the_charges_tried_at_fermi_levels": "below 2.81 eV", "formation_energy_in_r2scan_ev": 2.9, "correction_included_in_hse06_ev": 0.25, "bonds_of_the_added_Sn": "O at 1.91, O at 1.99, O at 2.02, O at 2.14, O at 2.20 Å", "unpaired_electrons_tried_in_either_method": [0], "starts": {"HSE06": 1, "r²SCAN": 8}, "largest_force_ev_per_angstrom": 0.04, "relaxed_positions_of_atoms_that_moved_over_0.15_angstrom": {"Al5": [10.02, 1.12, 1.6], "Al8": [1.2, 0.16, 2.81], "Al13": [5.27, 2.48, 2.68], "Al16": [10.85, 9.01, 3.92], "La27": [4.8, 10.97, 0.81], "La32": [8.44, 9.54, 1.12], "La36": [5.03, 7.21, -0.06], "La38": [1.07, 8.65, 0.45], "La41": [3.61, 5.06, 2.27], "O43": [9.0, 0.14, 2.68], "O46": [4.46, 3.52, 3.87], "O47": [9.68, 9.86, 4.91], "O48": [9.15, 5.7, -0.62], "O53": [11.59, 1.44, 2.55], "O57": [3.9, 8.96, 11.56], "O60": [10.73, 8.34, 11.48], "O64": [6.26, 9.2, 0.81], "O67": [5.27, 0.85, 3.32], "O69": [9.83, 8.06, 2.85], "O75": [2.54, 0.49, 1.73], "O78": [4.12, 2.63, 1.3], "O82": [7.83, 6.08, 3.24], "O88": [1.97, 2.66, 10.95], "O90": [10.02, 2.63, 12.58], "O91": [7.52, 0.21, 5.21], "O96": [4.91, 6.92, 2.34], "O101": [1.4, 4.06, 1.97], "O102": [11.8, 9.9, 2.75], "O104": [6.69, 3.43, 2.55], "Sn105": [2.0, 2.31, 1.15]}}, {"charge": "0", "unpaired_electrons": 1, "carriers": "on or beside the defect", "formation_energy_in_r2scan_ev": 5.29, "bonds_of_the_added_Sn": "O at 1.94, O at 2.12, O at 2.13, O at 2.13 Å", "atoms_with_most_spin": [{"atom": "Sn105", "spin": 0.41}, {"atom": "O75", "spin": 0.16, "from_the_added_atom_angstrom": 2.1, "bonds": "Al at 1.75, Sn at 2.12, La at 2.57 Å"}, {"atom": "O101", "spin": 0.13, "from_the_added_atom_angstrom": 2.1, "bonds": "Al at 1.74, Sn at 2.13, La at 2.45, La at 2.75 Å"}], "unpaired_electrons_tried_in_either_method": [1], "starts": {"HSE06": 1, "r²SCAN": 12}, "largest_force_ev_per_angstrom": 0.03, "relaxed_positions_of_atoms_that_moved_over_0.15_angstrom": {"Al8": [1.21, 0.16, 2.76], "Al9": [10.97, 6.78, 10.91], "Al13": [5.57, 2.46, 2.74], "Al16": [10.83, 9.04, 3.96], "Al18": [9.35, 6.6, 3.57], "La27": [4.79, 11.11, 0.81], "La38": [1.11, 8.76, 0.45], "La41": [3.5, 4.88, 2.27], "O48": [9.1, 5.86, -0.54], "O51": [4.21, 0.08, 10.45], "O53": [11.51, 1.41, 2.58], "O57": [3.93, 8.99, 11.53], "O60": [10.75, 8.44, 11.52], "O64": [6.22, 9.2, 0.84], "O68": [0.66, 8.28, 4.44], "O69": [9.68, 8.18, 2.94], "O75": [2.44, 0.38, 1.54], "O78": [4.74, 2.49, 1.22], "O82": [7.71, 6.18, 3.31], "O87": [11.83, 4.07, 9.42], "O90": [9.98, 2.66, 12.61], "O101": [1.16, 4.18, 2.01], "O102": [11.75, 9.9, 2.76], "O104": [7.03, 3.35, 2.92], "Sn105": [1.78, 2.35, 1.12]}}, {"charge": "−1", "unpaired_electrons": 0, "carriers": "on or beside the defect", "lowest_of_the_charges_tried_at_fermi_levels": "above 2.81 eV", "formation_energy_in_r2scan_ev": 6.98, "correction_included_in_hse06_ev": -0.06, "bonds_of_the_added_Sn": "O at 1.98, O at 2.15, O at 2.16 Å", "unpaired_electrons_tried_in_either_method": [0, 2], "starts": {"HSE06": 1, "r²SCAN": 17}, "largest_force_ev_per_angstrom": 0.046, "relaxed_positions_of_atoms_that_moved_over_0.15_angstrom": {"Al1": [11.82, 5.71, 2.0], "Al3": [3.8, 9.78, 9.88], "Al5": [9.95, 1.13, 1.63], "Al7": [1.98, 7.51, 3.7], "Al8": [1.22, 0.09, 2.72], "Al9": [10.99, 6.87, 10.99], "Al14": [4.91, 7.98, 3.72], "Al16": [10.72, 9.05, 4.03], "Al18": [9.29, 6.59, 3.59], "La24": [10.37, 2.33, 10.28], "La27": [4.77, 11.08, 0.81], "La32": [8.41, 9.58, 1.13], "La36": [5.06, 7.19, 0.04], "La38": [1.27, 9.02, 0.55], "La41": [3.46, 4.87, 2.28], "O47": [9.71, 9.97, 5.1], "O48": [9.05, 6.02, -0.46], "O49": [0.78, 5.36, 6.34], "O51": [4.22, 0.13, 10.41], "O52": [10.3, 5.43, 2.83], "O53": [11.53, 1.38, 2.56], "O57": [4.08, 8.96, 11.39], "O58": [9.84, 11.43, 0.12], "O60": [10.82, 8.52, 11.62], "O64": [6.25, 9.18, 0.86], "O68": [0.6, 8.31, 4.45], "O69": [9.48, 8.23, 3.07], "O70": [1.44, 7.12, 2.08], "O72": [4.32, 9.65, 8.21], "O73": [3.35, 7.01, 9.43], "O75": [2.41, -0.32, 1.5], "O76": [0.44, 7.3, 9.0], "O78": [4.94, 2.43, 1.17], "O79": [9.25, 8.24, 8.23], "O82": [7.66, 6.14, 3.35], "O83": [7.05, 0.95, 11.09], "O84": [3.28, 8.67, 3.91], "O87": [11.77, 4.05, 9.45], "O90": [9.98, 2.66, 12.65], "O91": [7.49, 0.13, 5.24], "O94": [2.52, 5.98, 4.28], "O96": [4.77, 6.82, 2.4], "O98": [2.03, 9.52, 9.67], "O101": [1.12, 4.26, 2.0], "O102": [11.51, 9.96, 2.81], "O103": [3.69, 4.78, 6.65], "Sn105": [1.79, 2.42, 1.13]}}]}